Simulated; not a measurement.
{"formula": "CuNb3O8", "space_group": "P2_1/c", "property": "the band gap in LAK, TASK, mTASK or HLE17, semilocal stand-ins for a hybrid", "method": {"name": "a meta-GGA made for gaps, starting from the crystal as relaxed in r²SCAN", "program": "VASP 6.6.1", "settings": {"functional": "TASK"}, "run_in": "TASK", "in_general": "Each meta-GGA is self-consistent on the ground state's structure and magnetic order, without spin–orbit coupling. Against measured gaps, our mean signed errors for s–p semiconductors and for insulators over 4.5 eV were: TASK +0.1 and −0.5 eV, mTASK +0.4 and +0.5, LAK −0.2 and −2.4, HLE17 −0.3 and −1.7, and r²SCAN −0.6 and −2.5. All were low for oxides with empty d shells, and TASK averaged −0.7 in oxides and fluorides. VASP gives the levels, and our own scripts find the band edges. Any check in GPAW calls Libxc through a wrapper of our own for LAK and HLE17, and makes some of its PAW files afresh."}, "values": {"band_gap_in_TASK_in_eV": 0.88, "excess_of_the_least_direct_gap_over_the_band_gap_in_TASK_in_eV": 0.08}, "structure": {"cell": {"a": 7.523, "b": 5.047, "c": 15.314, "beta": 107.35}, "sites": [["Cu", "4e", 0.2409, 0.244, 0.0801], ["Nb", "4e", 0.0164, 0.7448, 0.1645], ["Nb", "4e", 0.2478, 0.7494, 0.4242], ["Nb", "4e", 0.4911, 0.2378, 0.3324], ["O", "4e", 0.0032, 0.0692, 0.0987], ["O", "4e", 0.0849, 0.581, 0.7844], ["O", "4e", 0.1475, 0.0734, 0.4527], ["O", "4e", 0.2349, 0.6025, 0.1549], ["O", "4e", 0.2782, 0.0781, 0.8452], ["O", "4e", 0.3507, 0.6028, 0.5387], ["O", "4e", 0.416, 0.0724, 0.2182], ["O", "4e", 0.4585, 0.5737, 0.8995]], "relaxed_in": "r²SCAN", "starting_structure": "a calculated one from the Materials Project"}, "notes_on_the_results": {"notes": ["Band gap in TASK, by VASP, on the structure that r²SCAN gave: 0.88 eV, indirect, from the zone-boundary point k = (0.5, 0.5, −0.5) to a point near k = (0, 0.22, 0). The least direct gap is 0.96 eV, at a point near k = (0, 0.35, 0). Here k is in the reciprocal axes of the conventional cell.", "Band gap in r²SCAN itself, by our DFT code in the ground state: 0.85 eV, indirect, from the zone-boundary point k = (0.5, 0.5, −0.5) to a point near k = (0, 0.26, 0)."]}, "run_times": {"this_calculation": ["VASP, TASK ground state and band-edge search (48 atoms, 36 k-points): 1.9 h on 16 vCPUs (Intel Xeon)."]}}